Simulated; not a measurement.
{"material": "amorphous La₆₂Hf₃₁Si₇ oxide", "family": "amorphous high-κ oxides", "design": {"base": "La", "second": "Hf", "second_percent": 31, "third": "Si", "third_percent": 7, "fourth": null, "fourth_percent": 0, "nitrogen": 0}, "nominal_atomic_percent": {"Hf": 11.52, "La": 23.05, "O": 62.83, "Si": 2.6}, "method": "One cell of this glass, which learned potentials quenched from the melt and DFT then relaxed. One cell's values scatter about the glass's. Springs kept the hot anions from pairing. So fast a quench leaves more disorder than a real glass has, and the composition may really crystallise or unmix. VASP then calculated the cells in r²SCAN+rVV10 at one k-point, without spin. A cell counts as relaxed if no force is over 0.15 eV/Å. A learned potential proposes how the ions follow a strain or a field, and directions in which it slides are pinned. That can leave one cell's modulus a fifth too high. The moduli are Voigt's averages, an upper bound. Neighbours are counted within 1.32 times the cation's usual distance to its three nearest anions, and their means are over the cations. The mean bond length averages each kind of bond's median. The formation energy is from the elements' crystals and molecules, whose runs had their own cutoff and k-meshes, with no correction. The electrons' responses are plain r²SCAN's. The spectrum is of independent electrons on a finer mesh, with the empty bands raised by HSE06's shift. Tauc's line is fitted where α is 30,000 to 200,000 per cm, and no gap is given where it ends well below the cells' lowest transitions. The index is at 633 nm, from ε∞ in a finite field, with that spectrum's dispersion.", "check_against_measurements": {"summary": "Against measurements on dense films and bulk glasses of oxides and oxynitrides, this method's mean error, and its root-mean-square error in a change, were: density 1% low and 5% (45 cases); Young's modulus 18% low and 21% (29 cases); index 1% high and 3% (34 cases); dielectric constant κ 3% low and 37% (76 cases); Tauc gap 13% low and 23% (31 cases, and 1 with no value). Over amorphous materials of all sorts, they were 1% high and 2% for 50 bond lengths, and 1% high and 13% for 53 coordination numbers. No formation energy or thermal conductivity was compared.", "properties": {"density": {"bar": "met", "least_change_taken_as_resolved": "12%"}, "Young's modulus": {"bar": "missed, with an error in a change of 21% (23% among films), against a bar of 11% and 64% for predicting no change", "least_change_taken_as_resolved": "26%"}, "refractive index": {"bar": "missed, with an error in a change of 4.1% among films, against a bar of 3.5% and 19% for predicting no change", "least_change_taken_as_resolved": "7%"}, "dielectric constant κ": {"bar": "missed, with an error in a change of 37% (45% among films), against a bar of 15% and 90% for predicting no change", "least_change_taken_as_resolved": "57%"}, "Tauc gap": {"bar": "missed, with an error in a change of 23%, against a bar of 9% and 39% for predicting no change", "least_change_taken_as_resolved": "26%"}, "mean bond length": {"bar": "missed, with an error in a change of 2.7% among films, against a bar of 2% and 22% for predicting no change", "least_change_taken_as_resolved": "4%"}, "mean coordination number": {"bar": "missed, with an error in a change of 13% (15% among films), against a bar of 10% and 69% for predicting no change", "least_change_taken_as_resolved": "17%"}}}, "known_limit": "In the comparison with measurements, five of nine films with much La or Zr had a calculated κ of 1.6 to 1.8 times the measured one, though two of LaLuO₃ had a third too little. So a rise in κ that comes from adding either may not be real.", "atoms_in_the_cell": {"Hf": 12, "La": 24, "O": 64, "Si": 2}, "density_g_per_cm3": 7.064, "youngs_modulus_gpa": 83.828, "mean_coordination": 6.342, "mean_bond_length_angstrom": 2.33, "formation_energy_ev_per_atom": -3.704, "static_dielectric_constant": 24.288, "refractive_index": 2.054, "tauc_gap_ev": 5.35, "bulk_modulus_gpa": 78.044, "shear_modulus_gpa": 31.729, "electronic_dielectric_constant": 4.097, "hse06_gap_between_levels_at_gamma_ev": 5.16, "failures": [], "structure_from_the_learned_potential": {"cubic_cell_side_angstrom": 11.594, "positions_angstrom": {"Hf": [[4.056, 6.54, 4.115], [6.013, 9.747, 4.933], [6.858, 7.682, 7.714], [7.308, 1.739, 4.715], [8.662, 11.572, 11.184], [3.091, 0.299, 10.196], [1.112, 1.598, 5.577], [10.172, 4.078, 4.358], [5.611, 9.304, 10.238], [8.549, 2.442, 1.599], [6.129, 4.643, 6.856], [9.264, 8.402, 10.222]], "La": [[4.214, 6.03, 9.313], [1.918, 9.483, 3.929], [7.065, 8.169, 2.076], [9.671, 3.7, 7.777], [3.055, 8.707, 0.772], [11.246, 3.224, 11.488], [1.462, 4.959, 2.607], [1.865, 0.901, 2.025], [4.171, 2.99, 4.073], [11.366, 0.187, 8.737], [11.427, 10.261, 0.658], [3.852, 3.725, 0.435], [10.502, 7.127, 1.79], [9.277, 7.218, 5.487], [1.167, 6.224, 6.03], [4.569, 0.797, 6.698], [6.349, 2.377, 9.761], [5.465, 0.012, 1.802], [0.415, 6.327, 9.955], [9.443, 10.652, 3.595], [3.154, 8.983, 7.593], [7.676, 5.544, 10.962], [2.112, 3.208, 8.663], [7.949, 10.876, 7.815]], "O": [[3.355, 10.41, 2.338], [6.871, 5.769, 2.013], [8.422, 1.08, 3.148], [7.369, 3.884, 8.317], [10.001, 1.234, 0.607], [5.197, 6.566, 7.184], [7.735, 6.047, 6.869], [6.123, 0.748, 8.273], [0.076, 11.101, 2.929], [2.495, 1.234, 4.128], [4.031, 1.794, 1.704], [7.377, 8.783, 5.999], [5.694, 9.405, 8.134], [8.922, 1.004, 9.354], [2.028, 6.665, 8.103], [3.005, 11.318, 8.338], [0.641, 9.583, 7.884], [1.528, 3.067, 1.285], [3.875, 2.132, 10.097], [4.79, 11.068, 10.895], [0.954, 11.059, 5.767], [2.75, 5.101, 4.866], [2.86, 7.764, 5.365], [5.586, 4.565, 10.758], [8.459, 5.366, 4.089], [6.858, 10.229, 3.211], [6.443, 7.343, 9.716], [2.692, 2.325, 6.504], [3.712, 8.445, 9.948], [7.554, 9.999, 10.386], [7.08, 3.332, 3.044], [2.973, 7.253, 2.648], [9.1, 10.312, 1.219], [1.213, 1.456, 10.071], [11.249, 5.874, 3.799], [4.594, 4.074, 8.008], [5.971, 2.865, 5.838], [0.115, 5.475, 0.634], [11.534, 8.57, 5.495], [11.101, 8.167, 11.138], [0.031, 2.005, 7.294], [5.812, 5.205, 4.514], [10.032, 3.532, 2.398], [3.866, 4.745, 2.551], [0.728, 8.567, 2.0], [5.395, 8.775, 0.614], [8.65, 8.576, 8.283], [2.488, 4.859, 10.396], [10.117, 10.638, 6.585], [0.356, 3.091, 4.472], [9.14, 8.292, 3.432], [5.516, 1.071, 3.971], [10.141, 10.389, 10.197], [11.483, 4.109, 9.288], [8.962, 2.832, 5.483], [8.521, 7.537, 0.325], [5.47, 8.032, 4.019], [9.613, 6.448, 9.667], [7.195, 11.558, 5.686], [4.248, 10.28, 5.718], [7.216, 1.199, 0.402], [1.99, 10.819, 11.526], [10.528, 5.139, 6.22], [8.693, 3.581, 11.511]], "Si": [[11.556, 9.898, 6.443], [7.03, 4.955, 3.397]]}}, "structure_relaxed_by_dft": {"cubic_cell_side_angstrom": 11.551, "positions_angstrom": {"Hf": [[4.083, 6.523, 4.104], [6.0, 9.773, 4.889], [6.819, 7.685, 7.671], [7.276, 1.734, 4.686], [8.622, 0.021, 11.114], [3.074, 0.343, 10.194], [1.06, 1.512, 5.578], [10.173, 4.038, 4.319], [5.587, 9.291, 10.197], [8.503, 2.431, 1.583], [6.095, 4.641, 6.814], [9.247, 8.432, 10.193]], "La": [[4.232, 6.018, 9.304], [1.968, 9.502, 3.968], [7.026, 8.143, 2.05], [9.65, 3.573, 7.738], [2.999, 8.707, 0.762], [11.217, 3.228, 11.457], [1.523, 5.107, 2.49], [1.827, 0.951, 2.105], [4.134, 2.983, 4.053], [0.043, 0.047, 8.699], [11.334, 10.295, 0.743], [3.906, 3.709, 0.456], [10.459, 7.145, 1.787], [9.239, 7.159, 5.475], [1.178, 6.15, 5.99], [4.447, 0.807, 6.627], [6.355, 2.342, 9.675], [5.439, 11.545, 1.783], [0.412, 6.361, 9.886], [9.353, 10.609, 3.713], [3.153, 8.909, 7.553], [7.698, 5.53, 10.889], [2.134, 3.27, 8.658], [7.948, 10.862, 7.781]], "O": [[3.333, 10.407, 2.313], [6.865, 5.741, 1.985], [8.364, 1.063, 3.107], [7.356, 3.88, 8.249], [9.977, 1.23, 0.599], [5.153, 6.575, 7.15], [7.688, 6.048, 6.833], [6.048, 0.756, 8.125], [0.054, 11.111, 3.055], [2.521, 1.077, 4.227], [4.011, 1.796, 1.762], [7.323, 8.755, 5.956], [5.648, 9.398, 8.109], [8.7, 1.075, 9.323], [2.06, 6.523, 8.072], [2.804, 11.266, 8.36], [0.574, 9.305, 7.872], [1.551, 3.116, 1.338], [3.868, 2.167, 10.052], [4.8, 11.086, 10.81], [0.98, 10.919, 5.898], [2.763, 5.057, 4.807], [2.872, 7.717, 5.354], [5.61, 4.55, 10.703], [8.447, 5.316, 4.065], [6.85, 10.196, 3.152], [6.401, 7.336, 9.683], [2.588, 2.347, 6.516], [3.682, 8.421, 9.915], [7.53, 9.978, 10.339], [7.017, 3.3, 3.026], [2.99, 7.219, 2.615], [9.06, 10.257, 1.179], [1.221, 1.513, 10.078], [11.234, 5.805, 3.762], [4.562, 4.063, 7.959], [5.921, 2.867, 5.786], [0.079, 5.5, 0.594], [11.514, 8.43, 5.425], [11.086, 8.214, 11.101], [11.485, 1.86, 7.273], [5.818, 5.209, 4.513], [9.983, 3.516, 2.364], [3.948, 4.755, 2.546], [0.75, 8.574, 2.036], [5.352, 8.832, 0.632], [8.6, 8.573, 8.251], [2.507, 4.906, 10.466], [10.047, 10.453, 6.466], [0.328, 2.944, 4.425], [9.081, 8.256, 3.428], [5.466, 0.971, 4.04], [10.121, 10.444, 10.105], [11.451, 4.12, 9.238], [8.925, 2.797, 5.443], [8.501, 7.531, 0.314], [5.441, 8.049, 3.991], [9.594, 6.492, 9.616], [7.336, 11.47, 5.58], [4.212, 10.212, 5.701], [7.16, 1.218, 0.392], [1.945, 10.837, 11.502], [10.516, 5.067, 6.189], [8.682, 3.566, 11.438]], "Si": [[11.491, 9.717, 6.426], [7.013, 4.929, 3.372]]}}, "run_times": ["melt and quench on the learned potential PET-MAD-S 1.6 (with VASP's single points, to correct its pressure), 6 runs (97 to 102 atoms): 7,494 to 15,521 s each on 4 vCPUs (AMD EPYC).", "r²SCAN+rVV10 relaxation in VASP, 6 runs (97 to 102 atoms): 461 to 1,648 s each on 16 vCPUs (AMD EPYC, Intel Xeon).", "r²SCAN response to a field in VASP, 4 runs (97 to 102 atoms): 1,958 to 4,751 s each on 16 vCPUs (AMD EPYC, Intel Xeon).", "r²SCAN+rVV10 force constants in VASP, 4 runs (97 to 102 atoms): 927 to 1,208 s each on 16 vCPUs (AMD EPYC, Intel Xeon).", "r²SCAN+rVV10 elastic constants in VASP, 6 runs (97 to 102 atoms): 1,790 to 5,021 s each on 16 vCPUs (AMD EPYC, Intel Xeon).", "HSE06 levels in VASP, 4 runs (97 to 102 atoms): 339 to 633 s each on 16 vCPUs (AMD EPYC, Intel Xeon).", "r²SCAN optical spectrum in VASP, 4 runs (97 to 102 atoms): 994 to 2,278 s each on 16 vCPUs (AMD EPYC, Intel Xeon).", "r²SCAN response to a field in VASP (again, by damped steps, as the Born charges had missed their sum rule) (102 atoms): 2,635 s on 16 vCPUs (Intel Xeon)."]}